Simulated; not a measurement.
{"series": "on hydroxylated monoclinic HfO₂(-111), with 2.3 terminal OH and 2.3 bridging OH per nm²: SnL₄ binds at O–H and loses L as HL", "what_changes": "the ligand L", "about": "These values are gathered from the members' own records, and the series may have further members that aren't given here. A pair of members is compared in the methods that have both. The methods disagree on it if two put it in opposite orders, each by more than any stated margin, and it's otherwise too close to tell if one is within that margin. Signs are counted likewise. A percentage is null where the mean size is within the margin. Agreement between methods doesn't show that they're right.", "quantities": [{"quantity": "the barrier from the lowest earlier minimum on the surface to the saddle, in eV", "methods_and_checks": ["Plane-wave PAW DFT on slabs in VASP 6.6.1, with no zero-point terms. A learned potential proposed the structures, r²SCAN+rVV10 converged them, and any other method is a single point on those. This sort of step missed our check against measurements. Against 4 measured apparent activation energies, of silanes with silica's OH and of water with Al–CH₃, with zero-point terms added, r²SCAN+rVV10 was off by 0.27 eV on average (31% of their mean size), and too low in 2. On the same structures the error was 0.26 eV (30%) in HSE06-D3(BJ), 0.28 eV (33%) in rev-vdW-DF2, 0.48 eV (56%) in RPBE. Of 5 differences over 0.3 eV between those cases, r²SCAN+rVV10 had the right sign in 3, and was off by 0.45 eV (55%) on average. One reference was measured in supercritical CO₂, and one is our slope through two measured rates. No barrier of a metal precursor, or on a nitride, was checked. As a rough test of energies, one molecule's ligand exchanges in r²SCAN+rVV10 released this share of a whole cycle's measured heat, which includes the film's condensation: 72% for Al₂O₃. These checks, and any counts of repeated searches, are from calculations in our DFT code, another code. On our DFT code's structures for 81 cases, VASP's barriers and energies differed from that code's by a mean 0.016 eV in r²SCAN+rVV10 (1.4% of their mean size), by 0.009 eV or less in HSE06-D3(BJ) and RPBE (under 1%), and by 0.031 eV in rev-vdW-DF2 (3%). In the 38 quickest of 64 cases that were repeated whole, r²SCAN+rVV10's values differed by a median 0.013 eV (1%). But three of those searches ended with another path or site, and had values up to fourfold, or 1.5 eV, apart. RPBE has no dispersion term, so can put a state that dispersion binds, as it does a large adsorbed molecule, far too high. The methods' agreement is therefore also counted without it."], "members": [{"member": "Br", "note": "Its own record lists a doubt. Its barrier is out of a deeper well, in which a ligand has passed to the surface.", "r²SCAN+rVV10": 1.16, "HSE06-D3(BJ)": 1.2, "rev-vdW-DF2": 1.03, "RPBE": 1.36}, {"member": "Cl", "note": "Its own record lists a doubt.", "r²SCAN+rVV10": 1.22, "HSE06-D3(BJ)": 1.17, "rev-vdW-DF2": 1.12, "RPBE": 1.06}, {"member": "I", "note": "Its own record lists a doubt. Its barrier is out of a deeper well, in which a ligand has passed to the surface.", "r²SCAN+rVV10": 1.01, "HSE06-D3(BJ)": 1.08, "rev-vdW-DF2": 0.88, "RPBE": 0.92}], "agreement": {"margin": 0.03, "all methods but RPBE": {"on_each_member's_sign": {"agree": 3, "disagree": 0}, "on_each_pair's_order": {"agree": 2, "disagree": 0, "too_close_to_tell": 1}}, "all methods": {"on_each_member's_sign": {"agree": 3, "disagree": 0}, "on_each_pair's_order": {"agree": 2, "disagree": 1}}, "HSE06-D3(BJ) against r²SCAN+rVV10": {"on_each_member's_sign": {"agree": 3, "disagree": 0}, "on_each_pair's_order": {"agree": 2, "disagree": 0, "too_close_to_tell": 1}, "mean_difference": 0.02, "mean_absolute_difference_as_percent_of_the_mean_size": 4.7, "mean_absolute_difference_in_changes_between_members_as_percent_of_their_mean_size": 57.1}, "rev-vdW-DF2 against r²SCAN+rVV10": {"on_each_member's_sign": {"agree": 3, "disagree": 0}, "on_each_pair's_order": {"agree": 3, "disagree": 0}, "mean_difference": -0.12, "mean_absolute_difference_as_percent_of_the_mean_size": 10.6, "mean_absolute_difference_in_changes_between_members_as_percent_of_their_mean_size": 14.3}, "RPBE against r²SCAN+rVV10": {"on_each_member's_sign": {"agree": 3, "disagree": 0}, "on_each_pair's_order": {"agree": 2, "disagree": 1}, "mean_difference": -0.0167, "mean_absolute_difference_as_percent_of_the_mean_size": 13.3, "mean_absolute_difference_in_changes_between_members_as_percent_of_their_mean_size": 171.4}}}, {"quantity": "the largest rise on the whole way from the reactants to the products, any desorption included, in eV", "methods_and_checks": ["Plane-wave PAW DFT on slabs in VASP 6.6.1, with no zero-point terms. A learned potential proposed the structures, r²SCAN+rVV10 converged them, and any other method is a single point on those. This sort of step missed our check against measurements. Against 4 measured apparent activation energies, of silanes with silica's OH and of water with Al–CH₃, with zero-point terms added, r²SCAN+rVV10 was off by 0.27 eV on average (31% of their mean size), and too low in 2. On the same structures the error was 0.26 eV (30%) in HSE06-D3(BJ), 0.28 eV (33%) in rev-vdW-DF2, 0.48 eV (56%) in RPBE. Of 5 differences over 0.3 eV between those cases, r²SCAN+rVV10 had the right sign in 3, and was off by 0.45 eV (55%) on average. One reference was measured in supercritical CO₂, and one is our slope through two measured rates. No barrier of a metal precursor, or on a nitride, was checked. As a rough test of energies, one molecule's ligand exchanges in r²SCAN+rVV10 released this share of a whole cycle's measured heat, which includes the film's condensation: 72% for Al₂O₃. These checks, and any counts of repeated searches, are from calculations in our DFT code, another code. On our DFT code's structures for 81 cases, VASP's barriers and energies differed from that code's by a mean 0.016 eV in r²SCAN+rVV10 (1.4% of their mean size), by 0.009 eV or less in HSE06-D3(BJ) and RPBE (under 1%), and by 0.031 eV in rev-vdW-DF2 (3%). In the 38 quickest of 64 cases that were repeated whole, r²SCAN+rVV10's values differed by a median 0.013 eV (1%). But three of those searches ended with another path or site, and had values up to fourfold, or 1.5 eV, apart. RPBE has no dispersion term, so can put a state that dispersion binds, as it does a large adsorbed molecule, far too high. The methods' agreement is therefore also counted without it."], "members": [{"member": "Br", "note": "Its own record lists a doubt. Its barrier is out of a deeper well, in which a ligand has passed to the surface.", "r²SCAN+rVV10": 1.53, "HSE06-D3(BJ)": 1.62, "rev-vdW-DF2": 1.35, "RPBE": 1.44}, {"member": "Cl", "note": "Its own record lists a doubt.", "r²SCAN+rVV10": 1.46, "HSE06-D3(BJ)": 1.48, "rev-vdW-DF2": 1.26, "RPBE": 1.14}, {"member": "I", "note": "Its own record lists a doubt. Its barrier is out of a deeper well, in which a ligand has passed to the surface.", "r²SCAN+rVV10": 1.61, "HSE06-D3(BJ)": 1.83, "rev-vdW-DF2": 1.41, "RPBE": 1.41}], "agreement": {"margin": 0.03, "all methods but RPBE": {"on_each_member's_sign": {"agree": 3, "disagree": 0}, "on_each_pair's_order": {"agree": 3, "disagree": 0}}, "all methods": {"on_each_member's_sign": {"agree": 3, "disagree": 0}, "on_each_pair's_order": {"agree": 2, "disagree": 0, "too_close_to_tell": 1}}, "HSE06-D3(BJ) against r²SCAN+rVV10": {"on_each_member's_sign": {"agree": 3, "disagree": 0}, "on_each_pair's_order": {"agree": 3, "disagree": 0}, "mean_difference": 0.11, "mean_absolute_difference_as_percent_of_the_mean_size": 7.2, "mean_absolute_difference_in_changes_between_members_as_percent_of_their_mean_size": 133.3}, "rev-vdW-DF2 against r²SCAN+rVV10": {"on_each_member's_sign": {"agree": 3, "disagree": 0}, "on_each_pair's_order": {"agree": 3, "disagree": 0}, "mean_difference": -0.193, "mean_absolute_difference_as_percent_of_the_mean_size": 12.6, "mean_absolute_difference_in_changes_between_members_as_percent_of_their_mean_size": 13.3}, "RPBE against r²SCAN+rVV10": {"on_each_member's_sign": {"agree": 3, "disagree": 0}, "on_each_pair's_order": {"agree": 2, "disagree": 0, "too_close_to_tell": 1}, "mean_difference": -0.203, "mean_absolute_difference_as_percent_of_the_mean_size": 13.3, "mean_absolute_difference_in_changes_between_members_as_percent_of_their_mean_size": 153.3}}}, {"quantity": "the saddle's energy from the gas, in eV", "methods_and_checks": ["Plane-wave PAW DFT on slabs in VASP 6.6.1, with no zero-point terms. A learned potential proposed the structures, r²SCAN+rVV10 converged them, and any other method is a single point on those. This sort of step missed our check against measurements. Against 4 measured apparent activation energies, of silanes with silica's OH and of water with Al–CH₃, with zero-point terms added, r²SCAN+rVV10 was off by 0.27 eV on average (31% of their mean size), and too low in 2. On the same structures the error was 0.26 eV (30%) in HSE06-D3(BJ), 0.28 eV (33%) in rev-vdW-DF2, 0.48 eV (56%) in RPBE. Of 5 differences over 0.3 eV between those cases, r²SCAN+rVV10 had the right sign in 3, and was off by 0.45 eV (55%) on average. One reference was measured in supercritical CO₂, and one is our slope through two measured rates. No barrier of a metal precursor, or on a nitride, was checked. As a rough test of energies, one molecule's ligand exchanges in r²SCAN+rVV10 released this share of a whole cycle's measured heat, which includes the film's condensation: 72% for Al₂O₃. These checks, and any counts of repeated searches, are from calculations in our DFT code, another code. On our DFT code's structures for 81 cases, VASP's barriers and energies differed from that code's by a mean 0.016 eV in r²SCAN+rVV10 (1.4% of their mean size), by 0.009 eV or less in HSE06-D3(BJ) and RPBE (under 1%), and by 0.031 eV in rev-vdW-DF2 (3%). In the 38 quickest of 64 cases that were repeated whole, r²SCAN+rVV10's values differed by a median 0.013 eV (1%). But three of those searches ended with another path or site, and had values up to fourfold, or 1.5 eV, apart. RPBE has no dispersion term, so can put a state that dispersion binds, as it does a large adsorbed molecule, far too high. The methods' agreement is therefore also counted without it."], "members": [{"member": "Br", "note": "Its own record lists a doubt. Its barrier is out of a deeper well, in which a ligand has passed to the surface.", "r²SCAN+rVV10": -0.76, "HSE06-D3(BJ)": -0.95, "rev-vdW-DF2": -0.44, "RPBE": 1.44}, {"member": "Cl", "note": "Its own record lists a doubt.", "r²SCAN+rVV10": -0.95, "HSE06-D3(BJ)": -1.0, "rev-vdW-DF2": -0.59, "RPBE": 1.14}, {"member": "I", "note": "Its own record lists a doubt. Its barrier is out of a deeper well, in which a ligand has passed to the surface.", "r²SCAN+rVV10": -0.87, "HSE06-D3(BJ)": -1.31, "rev-vdW-DF2": -0.62, "RPBE": 1.41}], "agreement": {"margin": 0.03, "all methods but RPBE": {"on_each_member's_sign": {"agree": 3, "disagree": 0}, "on_each_pair's_order": {"agree": 2, "disagree": 1}}, "all methods": {"on_each_member's_sign": {"agree": 0, "disagree": 3}, "on_each_pair's_order": {"agree": 1, "disagree": 1, "too_close_to_tell": 1}}, "HSE06-D3(BJ) against r²SCAN+rVV10": {"on_each_member's_sign": {"agree": 3, "disagree": 0}, "on_each_pair's_order": {"agree": 2, "disagree": 1}, "mean_difference": -0.227, "mean_absolute_difference_as_percent_of_the_mean_size": 26.4, "mean_absolute_difference_in_changes_between_members_as_percent_of_their_mean_size": 205.3}, "rev-vdW-DF2 against r²SCAN+rVV10": {"on_each_member's_sign": {"agree": 3, "disagree": 0}, "on_each_pair's_order": {"agree": 2, "disagree": 0, "too_close_to_tell": 1}, "mean_difference": 0.31, "mean_absolute_difference_as_percent_of_the_mean_size": 36.0, "mean_absolute_difference_in_changes_between_members_as_percent_of_their_mean_size": 57.9}, "RPBE against r²SCAN+rVV10": {"on_each_member's_sign": {"agree": 0, "disagree": 3}, "on_each_pair's_order": {"agree": 2, "disagree": 0, "too_close_to_tell": 1}, "mean_difference": 2.19, "mean_absolute_difference_as_percent_of_the_mean_size": 254.7, "mean_absolute_difference_in_changes_between_members_as_percent_of_their_mean_size": 100.0}}}, {"quantity": "the adsorption energy, in eV", "methods_and_checks": ["Plane-wave PAW DFT on slabs in VASP 6.6.1, with no zero-point terms. A learned potential proposed the structures, r²SCAN+rVV10 converged them, and any other method is a single point on those. This sort of step missed our check against measurements. Against 4 measured apparent activation energies, of silanes with silica's OH and of water with Al–CH₃, with zero-point terms added, r²SCAN+rVV10 was off by 0.27 eV on average (31% of their mean size), and too low in 2. On the same structures the error was 0.26 eV (30%) in HSE06-D3(BJ), 0.28 eV (33%) in rev-vdW-DF2, 0.48 eV (56%) in RPBE. Of 5 differences over 0.3 eV between those cases, r²SCAN+rVV10 had the right sign in 3, and was off by 0.45 eV (55%) on average. One reference was measured in supercritical CO₂, and one is our slope through two measured rates. No barrier of a metal precursor, or on a nitride, was checked. As a rough test of energies, one molecule's ligand exchanges in r²SCAN+rVV10 released this share of a whole cycle's measured heat, which includes the film's condensation: 72% for Al₂O₃. These checks, and any counts of repeated searches, are from calculations in our DFT code, another code. On our DFT code's structures for 81 cases, VASP's barriers and energies differed from that code's by a mean 0.016 eV in r²SCAN+rVV10 (1.4% of their mean size), by 0.009 eV or less in HSE06-D3(BJ) and RPBE (under 1%), and by 0.031 eV in rev-vdW-DF2 (3%). In the 38 quickest of 64 cases that were repeated whole, r²SCAN+rVV10's values differed by a median 0.013 eV (1%). But three of those searches ended with another path or site, and had values up to fourfold, or 1.5 eV, apart. RPBE has no dispersion term, so can put a state that dispersion binds, as it does a large adsorbed molecule, far too high. The methods' agreement is therefore also counted without it."], "members": [{"member": "Br", "note": "Its own record lists a doubt. Its barrier is out of a deeper well, in which a ligand has passed to the surface.", "r²SCAN+rVV10": -1.73, "HSE06-D3(BJ)": -1.96, "rev-vdW-DF2": -1.42, "RPBE": 0.08}, {"member": "Cl", "note": "Its own record lists a doubt.", "r²SCAN+rVV10": -2.17, "HSE06-D3(BJ)": -2.17, "rev-vdW-DF2": -1.71, "RPBE": 0.08}, {"member": "I", "note": "Its own record lists a doubt. Its barrier is out of a deeper well, in which a ligand has passed to the surface.", "r²SCAN+rVV10": -1.41, "HSE06-D3(BJ)": -1.85, "rev-vdW-DF2": -1.16, "RPBE": 0.49}], "agreement": {"margin": 0.03, "all methods but RPBE": {"on_each_member's_sign": {"agree": 3, "disagree": 0}, "on_each_pair's_order": {"agree": 3, "disagree": 0}}, "all methods": {"on_each_member's_sign": {"agree": 0, "disagree": 3}, "on_each_pair's_order": {"agree": 2, "disagree": 0, "too_close_to_tell": 1}}, "HSE06-D3(BJ) against r²SCAN+rVV10": {"on_each_member's_sign": {"agree": 3, "disagree": 0}, "on_each_pair's_order": {"agree": 3, "disagree": 0}, "mean_difference": -0.223, "mean_absolute_difference_as_percent_of_the_mean_size": 12.6, "mean_absolute_difference_in_changes_between_members_as_percent_of_their_mean_size": 57.9}, "rev-vdW-DF2 against r²SCAN+rVV10": {"on_each_member's_sign": {"agree": 3, "disagree": 0}, "on_each_pair's_order": {"agree": 3, "disagree": 0}, "mean_difference": 0.34, "mean_absolute_difference_as_percent_of_the_mean_size": 19.2, "mean_absolute_difference_in_changes_between_members_as_percent_of_their_mean_size": 27.6}, "RPBE against r²SCAN+rVV10": {"on_each_member's_sign": {"agree": 0, "disagree": 3}, "on_each_pair's_order": {"agree": 2, "disagree": 0, "too_close_to_tell": 1}, "mean_difference": 1.99, "mean_absolute_difference_as_percent_of_the_mean_size": 112.2, "mean_absolute_difference_in_changes_between_members_as_percent_of_their_mean_size": 57.9}}}, {"quantity": "the reaction energy, in eV", "methods_and_checks": ["Plane-wave PAW DFT on slabs in VASP 6.6.1, with no zero-point terms. A learned potential proposed the structures, r²SCAN+rVV10 converged them, and any other method is a single point on those. This sort of step missed our check against measurements. Against 4 measured apparent activation energies, of silanes with silica's OH and of water with Al–CH₃, with zero-point terms added, r²SCAN+rVV10 was off by 0.27 eV on average (31% of their mean size), and too low in 2. On the same structures the error was 0.26 eV (30%) in HSE06-D3(BJ), 0.28 eV (33%) in rev-vdW-DF2, 0.48 eV (56%) in RPBE. Of 5 differences over 0.3 eV between those cases, r²SCAN+rVV10 had the right sign in 3, and was off by 0.45 eV (55%) on average. One reference was measured in supercritical CO₂, and one is our slope through two measured rates. No barrier of a metal precursor, or on a nitride, was checked. As a rough test of energies, one molecule's ligand exchanges in r²SCAN+rVV10 released this share of a whole cycle's measured heat, which includes the film's condensation: 72% for Al₂O₃. These checks, and any counts of repeated searches, are from calculations in our DFT code, another code. On our DFT code's structures for 81 cases, VASP's barriers and energies differed from that code's by a mean 0.016 eV in r²SCAN+rVV10 (1.4% of their mean size), by 0.009 eV or less in HSE06-D3(BJ) and RPBE (under 1%), and by 0.031 eV in rev-vdW-DF2 (3%). In the 38 quickest of 64 cases that were repeated whole, r²SCAN+rVV10's values differed by a median 0.013 eV (1%). But three of those searches ended with another path or site, and had values up to fourfold, or 1.5 eV, apart. RPBE has no dispersion term, so can put a state that dispersion binds, as it does a large adsorbed molecule, far too high. The methods' agreement is therefore also counted without it."], "members": [{"member": "Br", "note": "Its own record lists a doubt. Its barrier is out of a deeper well, in which a ligand has passed to the surface.", "r²SCAN+rVV10": -0.61, "HSE06-D3(BJ)": -0.81, "rev-vdW-DF2": -0.38, "RPBE": 0.81}, {"member": "Cl", "note": "Its own record lists a doubt.", "r²SCAN+rVV10": -0.97, "HSE06-D3(BJ)": -1.1, "rev-vdW-DF2": -0.72, "RPBE": 0.42}, {"member": "I", "note": "Its own record lists a doubt. Its barrier is out of a deeper well, in which a ligand has passed to the surface.", "r²SCAN+rVV10": -0.27, "HSE06-D3(BJ)": -0.56, "rev-vdW-DF2": -0.09, "RPBE": 1.18}], "agreement": {"margin": 0.03, "all methods but RPBE": {"on_each_member's_sign": {"agree": 3, "disagree": 0}, "on_each_pair's_order": {"agree": 3, "disagree": 0}}, "all methods": {"on_each_member's_sign": {"agree": 0, "disagree": 3}, "on_each_pair's_order": {"agree": 3, "disagree": 0}}, "HSE06-D3(BJ) against r²SCAN+rVV10": {"on_each_member's_sign": {"agree": 3, "disagree": 0}, "on_each_pair's_order": {"agree": 3, "disagree": 0}, "mean_difference": -0.207, "mean_absolute_difference_as_percent_of_the_mean_size": 33.5, "mean_absolute_difference_in_changes_between_members_as_percent_of_their_mean_size": 22.9}, "rev-vdW-DF2 against r²SCAN+rVV10": {"on_each_member's_sign": {"agree": 3, "disagree": 0}, "on_each_pair's_order": {"agree": 3, "disagree": 0}, "mean_difference": 0.22, "mean_absolute_difference_as_percent_of_the_mean_size": 35.7, "mean_absolute_difference_in_changes_between_members_as_percent_of_their_mean_size": 10.0}, "RPBE against r²SCAN+rVV10": {"on_each_member's_sign": {"agree": 0, "disagree": 3}, "on_each_pair's_order": {"agree": 3, "disagree": 0}, "mean_difference": 1.42, "mean_absolute_difference_as_percent_of_the_mean_size": 230.3, "mean_absolute_difference_in_changes_between_members_as_percent_of_their_mean_size": 8.6}}}]}